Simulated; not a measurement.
{"formula": "CuPtTe4", "space_group": "P2/m", "property": "relaxed structure and formation energy", "method": {"name": "r²SCAN+rVV10", "program": "our DFT code"}, "notes": ["A learned potential took the relaxation's first steps, and DFT finished it. No distortion of lower symmetry was looked for, except any that an order of spins or orbitals brings, so the crystal may be unstable against one.", "The values with spin–orbit coupling rest on a further run, with no atom moved. All the others leave it out. In our tests on six compounds, our DFT code and VASP differed by 0.01 eV per atom on average in the coupling's effect on the formation energy.", "The hull is built from a list of measured and predicted phases of these elements, in the same method. Most of those were relaxed by a learned potential and then loosely by DFT, which in a few left the potential's cell as it was.", "In our tests the cohesive energies of 22 transition metals missed by 0.4 eV per atom on average, and a compound carries its elements' errors in proportion.", "The states at the Fermi level are averaged over about 0.1 eV.", "A label such as Te1 counts that element's sites, in the structure's order.", "The formation energy is relative to fcc Cu, fcc Pt and trigonal Te.", "Our list of phases has no other structure of this formula, so none was compared."], "structure": {"cell": {"a": 5.216, "b": 3.997, "c": 6.984, "beta": 89.9}, "sites": [["Cu", "1a", 0, 0, 0], ["Pt", "1f", 0, 0.5, 0.5], ["Te", "2m", 0.2816, 0, 0.6528], ["Te", "2n", 0.2491, 0.5, 0.1643]], "relaxed_in": "r²SCAN+rVV10", "before_relaxation": {"source": "a calculated one, made by putting other elements into a structure from the Materials Project or the Crystallography Open Database and relaxing it with the learned potential PET-OMat", "space_group": "P2/m", "cell": {"a": 5.217, "b": 4.048, "c": 7.122, "beta": 90.6}, "sites": [["Cu", "1a", 0, 0, 0], ["Pt", "1f", 0, 0.5, 0.5], ["Te", "2m", 0.2869, 0, 0.6484], ["Te", "2n", 0.2436, 0.5, 0.1679]]}}, "values": {"formation_energy_eV_per_atom": -0.216, "energy_above_hull_meV_per_atom": 20, "cohesive_energy_eV_per_atom": 3.59, "band_gap_eV": 0.0, "states_at_fermi_level_per_eV_per_atom": 0.49, "unenhanced_sommerfeld_coefficient_mJ_per_K2_per_mol_of_atoms": 1.16, "density_g_per_cm3": 8.77, "volume_Å3_per_atom": 24.27, "magnetic_order": "none", "formation_energy_with_spin_orbit_eV_per_atom": -0.204, "band_gap_with_spin_orbit_eV": 0.0, "states_at_fermi_level_with_spin_orbit_per_eV_per_atom": 0.51, "dimensions_of_bonding": 3, "is_polar": false, "nearest_neighbours_Å": {"Cu–Te": 2.65, "Pt–Te": 2.68}, "neighbours": {"Cu": "6 Te (4 at 2.65 and 2 at 2.83 Å) [CuTe₆ octahedron, angles 82 to 98°]", "Pt": "6 Te (2 at 2.68 and 4 at 2.70 Å) [PtTe₆ octahedron, angles 85 to 95°]", "Te1": "2 Pt at 2.70 Å, 1 Cu at 2.83 Å and 1 Te at 3.12 Å", "Te2": "2 Cu at 2.65 Å and 1 Pt at 2.68 Å"}, "shortest_distances_of_other_pairs_Å": {"Cu–Cu": 4.0, "Pt–Pt": 4.0}, "lowest_mixture_of_other_formulas": [{"formula": "PtTe2", "space_group": "P-3m1", "share_of_atoms": 0.5, "formation_energy_eV_per_atom": -0.427, "structure_is_from": "the Materials Project"}, {"formula": "CuTe", "space_group": "Pmmn", "share_of_atoms": 0.333, "formation_energy_eV_per_atom": -0.069, "structure_is_from": "the Materials Project"}, {"formula": "Te", "share_of_atoms": 0.167}], "energy_above_that_mixture_meV_per_atom": 20}, "notes_on_the_results": {"notes": ["Through its 6 Te, Cu shares edges with 2 Cu and 4 Pt. Through its 6 Te, Pt shares edges with 4 Cu and 2 Pt.", "No lower state came from starting with parallel spins."], "on_the_method": {"known_error": "On compounds with a large volume per atom in our tests, it missed measured formation enthalpies by 0.06 eV per atom and volumes by 1.7% on average. Its competing phases and elements may have used any of our builds. Put on one zero, their energies agreed within 0.13 meV per atom in nine of ten, but about one magnetic run in fifty ended in another state."}}, "run_times": {"relaxation_and_ground_state": ["The learned potential PET-MAD, first guess at the structure, which DFT may not use (6 atoms): 13 s on 4 vCPUs (AMD EPYC).", "Our DFT code, r²SCAN+rVV10 single point, 2 runs (6 atoms): 11 s (72 k-points, spin-polarised) and 12 s (224 k-points, light settings) on 4 vCPUs (AMD EPYC).", "Our DFT code, r²SCAN+rVV10 single point, 3 runs (6 atoms): from 7 s (224 k-points, spin-polarised, light settings) to 10 s (630 k-points) on 16 vCPUs (AMD EPYC), summing to 25 s.", "Our DFT code, r²SCAN+rVV10 relaxation, 2 runs (6 atoms, 7 steps): 12 s (240 k-points) and 24 s (630 k-points) on 16 vCPUs (AMD EPYC).", "Our DFT code, r²SCAN+rVV10 single point with band energies (6 atoms, 280 k-points, bands at 420 k-points): 11 s on 16 vCPUs (AMD EPYC).", "Our DFT code, r²SCAN+rVV10 single point with density of states (6 atoms, 144 k-points, 1,152-point k-mesh for the density of states): 10 s on 16 vCPUs (AMD EPYC).", "Our DFT code, r²SCAN+rVV10+SOC single point with density of states (6 atoms, 144 k-points, 1,152-point k-mesh for the density of states): 37 s on 16 vCPUs (AMD EPYC).", "Together these used 34 vCPU-minutes."]}}